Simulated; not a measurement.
{"formula": "PaO(OH)Se", "space_group": "P2_1/m", "property": "effective masses", "method": {"name": "r²SCAN without spin–orbit coupling or phonons, as the bare bands' conductivity masses, averaged over each edge's carriers at 300 K", "program": "The DFT code and BoltzTraP2 26.3.1"}, "notes": ["A carrier's mass is the harmonic mean over directions.", "The distance to the next band is the least at one k-point, among the states within 0.1 eV of the edge.", "In reality an actinide's 5f bands are much changed by spin–orbit coupling and by correlation, which are left out, so the figures for any edge that is made of them are only a rough guide.", "Coordinates of k are in the reciprocal axes of the conventional cell.", "The remaining notes are on the crystal's structure and ground state.", "Few compounds of Pa have been made, so a missing competing phase is likelier than usual.", "The ground state's two gaps alone don't show whether spin–orbit coupling has inverted the bands.", "Where empty 5f levels set the gap, that in r²SCAN can be far narrower than a hybrid functional's, and we haven't tested it against measurement.", "With spin–orbit coupling a gap in r²SCAN is usually too narrow, unless the bands are inverted, so it needn't be nearer the real one than the gap without."], "caution": "Some of these results are doubtful; see the notes after them.", "values": {"electron_mass_mₑ": 8.6, "electron_masses_by_direction_mₑ": {"along b": 5.0, "at 2° from c": 8.5, "at 2° from the normal to the bc plane": 31}, "electron_density_of_states_mass_mₑ": 16, "effective_density_of_conduction_states_at_300_K_per_cm3": 1.7e+21, "conduction_bottom_at": "near k = (0.29, 0.41, 0.05)", "distance_to_the_next_conduction_band_eV": 0.0, "hole_mass_mₑ": 0.48, "hole_masses_by_direction_mₑ": {"along a": 0.33, "along b": 0.44, "normal to the ab plane": 1.1}, "hole_density_of_states_mass_mₑ": 0.82, "effective_density_of_valence_states_at_300_K_per_cm3": 1.8e+19, "valence_top_at": "zone-boundary point k = (0, 0, 0.5)", "distance_to_the_next_valence_band_eV": 0.13}, "structure": {"cell": {"a": 5.473, "b": 3.729, "c": 6.79, "beta": 101.69}, "sites": [["Pa", "2e", 0.1743, 0.25, 0.2187], ["O", "2e", 0.0628, 0.25, 0.8857], ["O", "2e", 0.6088, 0.25, 0.8685], ["H", "2e", 0.428, 0.25, 0.8278], ["Se", "2e", 0.7364, 0.25, 0.4332]], "relaxed_in": "r²SCAN", "starting_structure": "a calculated one from the Alexandria database"}, "ground_state": {"method": "r²SCAN", "program": "dft", "energy_above_hull_meV_per_atom": 58, "magnetic_order": "none"}, "notes_on_the_results": {"notes": ["HSE06 puts the valence top at Γ, so the holes' masses may differ from these.", "With spin–orbit coupling the valence top is at Γ, so the holes' masses may differ from these.", "The gap of these bands, 0.55 eV, is well under HSE06's with spin–orbit coupling, 0.95, so their edges may be other states than the real ones, or have other shapes."], "on_the_method": {"known_error": "We have no test on bands as narrow as its electrons', whose masses depend strongly on the functional, and whose real carriers often hop as small polarons."}}, "run_times": {"this_property": ["r²SCAN single point with band energies, 5 runs (10 atoms, 180 k-points): from 7 s (bands at 277 k-points) to 18 s (bands at 320 k-points) on 16 vCPUs (Intel Xeon), summing to 57 s.", "r²SCAN single point with band energies (10 atoms, 180 k-points, bands at 1 k-point): 14 s on 4 vCPUs (Intel Xeon).", "BoltzTraP2, band interpolation and Boltzmann transport (10 atoms, 10 bands, 612 irreducible k-points): 10 s on 4 vCPUs (AMD EPYC).", "Together these used 17 vCPU-minutes."]}}